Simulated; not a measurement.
{"formula": "CaTmAgTe3", "space_group": "P2_1/m", "property": "relaxed structure and formation energy", "method": {"name": "r²SCAN+rVV10", "program": "our DFT code"}, "notes": ["A learned potential took the relaxation's first steps, and DFT finished it. No distortion of lower symmetry was looked for, except any that an order of spins or orbitals brings, so the crystal may be unstable against one.", "The values with spin–orbit coupling rest on a further run, with no atom moved. All the others leave it out. In our tests on six compounds, our DFT code and VASP differed by 0.01 eV per atom on average in the coupling's effect on the formation energy.", "The hull is built from a list of measured and predicted phases of these elements, in the same method. Most of those were relaxed by a learned potential and then loosely by DFT, which in a few left the potential's cell as it was.", "A label such as Te1 counts that element's sites, in the structure's order.", "Our list of phases has no other structure of this formula, so none was compared.", "Tm is calculated as trivalent, with its 4f electrons held in the core, so their moment and levels are left out. Its PAW file is pslibrary's, regenerated with an added f projector that was set by agreement with VASP.", "Holding 4f in the core leaves false steps in formation energy from one lanthanide to the next. The energy above the hull mostly cancels these steps. A frozen 4f shell overstates the lanthanides' contraction. In our r²SCAN tests against measured cells, insulators' volumes were typically 2% too large with Pr or Nd and 1 to 2% too small with Dy to Tm, against 0.5% too large with Y, La or Lu. Tm's empty 4f level may really lie below the conduction band, and narrow the gap.", "r²SCAN+rVV10 puts Cu's and Ag's filled d levels too high, so such a compound's gap is typically 0.6 to 1.1 eV too narrow, and can close.", "With spin–orbit coupling a gap in r²SCAN+rVV10 is usually too narrow, so it needn't be nearer the real one than the gap without.", "Its values with spin–orbit coupling are our DFT code's without it, plus the changes that VASP finds in r²SCAN, since our DFT code can't add it with our PAW files that hold 4f electrons in the core."], "structure": {"cell": {"a": 8.363, "b": 4.262, "c": 10.077, "beta": 103.76}, "sites": [["Ag", "2e", 0.0833, 0.25, 0.0837], ["Ca", "2e", 0.212, 0.25, 0.7746], ["Tm", "2e", 0.6817, 0.25, 0.6708], ["Te", "2e", 0.0731, 0.25, 0.3575], ["Te", "2e", 0.5813, 0.25, 0.3551], ["Te", "2e", 0.7178, 0.25, 0.9768]], "relaxed_in": "r²SCAN+rVV10", "before_relaxation": {"source": "a calculated one from the Alexandria database", "space_group": "P2_1/m", "cell": {"a": 8.445, "b": 4.293, "c": 10.172, "beta": 103.43}, "sites": [["Ag", "2e", 0.0841, 0.25, 0.0866], ["Ca", "2e", 0.2078, 0.25, 0.7743], ["Tm", "2e", 0.6802, 0.25, 0.6717], ["Te", "2e", 0.0749, 0.25, 0.3599], ["Te", "2e", 0.583, 0.25, 0.3557], ["Te", "2e", 0.7191, 0.25, 0.9777]]}}, "values": {"formation_energy_eV_per_atom": -1.339, "energy_above_hull_meV_per_atom": 5, "band_gap_eV": 0.83, "gap_is_direct": false, "least_direct_gap_eV": 0.94, "density_g_per_cm3": 6.66, "volume_Å3_per_atom": 29.07, "magnetic_order_without_4f_moments": "none", "formation_energy_with_spin_orbit_eV_per_atom": -1.326, "band_gap_with_spin_orbit_eV": 0.67, "least_direct_gap_with_spin_orbit_eV": 0.83, "dimensions_of_bonding": 3, "is_polar": false, "nearest_neighbours_Å": {"Ag–Te": 2.78, "Tm–Te": 3.02, "Ca–Te": 3.21}, "neighbours": {"Ag": "4 Te (1 at 2.78, 2 at 2.86 and 1 at 2.99 Å), 2 Ag at 2.87 Å, 2 Tm at 3.49 Å and 1 Ca at 3.53 Å", "Ca": "6 Te (2 at 3.21, 2 at 3.23 and 2 at 3.24 Å) and 1 Ag at 3.53 Å [CaTe₆ trigonal prism]", "Tm": "6 Te (2 at 3.02, 3 at 3.03 and 1 at 3.09 Å) and 2 Ag at 3.49 Å [TmTe₆ octahedron, angles 84 to 101°]", "Te1": "1 Ag at 2.78 Å, 2 Tm at 3.02 Å and 2 Ca at 3.24 Å", "Te2": "3 Tm (2 at 3.03 and 1 at 3.09 Å) and 2 Ca at 3.21 Å", "Te3": "3 Ag (2 at 2.86 and 1 at 2.99 Å), 1 Tm at 3.03 Å and 2 Ca at 3.23 Å"}, "lowest_mixture_of_other_formulas": [{"formula": "Tm2Te3", "space_group": "Fddd", "share_of_atoms": 0.417, "formation_energy_eV_per_atom": -1.635, "structure_is_from": "the Materials Project"}, {"formula": "CaTe", "space_group": "Fm-3m", "share_of_atoms": 0.333, "formation_energy_eV_per_atom": -1.927, "structure_is_from": "the Materials Project"}, {"formula": "Ag2Te", "space_group": "P2_1/c", "share_of_atoms": 0.25, "formation_energy_eV_per_atom": -0.081, "structure_is_from": "the Materials Project"}], "energy_above_that_mixture_meV_per_atom": 5}, "notes_on_the_results": {"notes": ["Through its 4 Te, Ag shares edges with 2 Ag, 3 Ca and 2 Tm, and corners with 2 Ag (Ag–Te–Ag 96°), 2 Ca and 1 Tm. Through its 6 Te, Ca shares faces with 2 Ca, edges with 3 Ag and 2 Tm, and corners with 2 Ag and 8 Tm. Through its 6 Te, Tm shares edges with 2 Ag, 2 Ca and 4 Tm, and corners with 1 Ag and 8 Ca.", "The formation energy is relative to fcc Ag, fcc Ca, hcp Tm (taken without spin, though weak 5d moments would lower that metal by about 25 meV per atom in r²SCAN with 4f frozen) and trigonal Te.", "No moments survive from a start with parallel spins.", "The band gap is indirect, from Γ to the zone-boundary point k = (0, 0, 0.5). The least direct gap lies at a point near k = (0.01, 0, 0.33). Here k is in the reciprocal axes of the conventional cell.", "In VASP's r²SCAN, the gap with spin–orbit coupling is 0.70 eV, against 0.85 eV without it. Its band edges weren't searched for again with spin–orbit coupling, so its gap with that may be too wide."], "on_the_method": {"known_error": "On compounds with a large volume per atom in our tests, it missed measured formation enthalpies by 0.06 eV per atom and volumes by 1.7% on average. Its competing phases and elements may have used any of our builds. Put on one zero, their energies agreed within 0.13 meV per atom in nine of ten, but about one magnetic run in fifty ended in another state."}}, "run_times": {"relaxation_and_ground_state": ["The learned potential PET-OMat, first guess at the structure, which DFT may not use (12 atoms): 9 s on 4 vCPUs (AMD EPYC).", "Our DFT code, r²SCAN+rVV10 single point (12 atoms, 30 k-points, spin-polarised): 31 s on 4 vCPUs (Intel Xeon).", "Our DFT code, r²SCAN+rVV10 single point, 2 runs (12 atoms): 9 s (120 k-points) and 12 s (144 k-points) on 16 vCPUs (Intel Xeon).", "Our DFT code, r²SCAN+rVV10 relaxation (12 atoms, 60 k-points, 5 steps): 12 s on 16 vCPUs (Intel Xeon).", "Our DFT code, r²SCAN+rVV10 single point with band energies, 2 runs (12 atoms, 60 k-points): 11 s (bands at 30 k-points) and 18 s (bands at 120 k-points) on 16 vCPUs (Intel Xeon).", "Our DFT code, r²SCAN+rVV10 single point with band energies (12 atoms, 60 k-points, bands at 10 k-points): 30 s on 4 vCPUs (Intel Xeon)."]}}